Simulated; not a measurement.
{"material": "amorphous Al₂Sn₂O₇ on GaN", "family": "amorphous insulators on GaN and silicon carbide", "design": {"channel": "GaN", "host": "Al", "guest": "Sn", "share": 0.5, "nitrogen": 0}, "what": "one cell of amorphous Al₂Sn₂O₇", "formula": "Al22Sn22O77", "method": "Quenched from the melt with the learned potential PET-MAD, which also gave the vibrations, and relaxed with its cell in r²SCAN (our DFT code). The gap with vibrations is from one snapshot, so its difference from the gap at rest is noisy. A gap is at Γ. It passes over one filled level for every 20 anions, and up to as many empty ones that are spread over fewer than ten atoms. The optical permittivity is from r²SCAN in VASP.", "check_against_measurements": {"summary": "Barriers for holes were compared with 18 photoemission values from three groups, mostly of simple oxides on GaN. A change of insulator within one group's values was 0.63 eV off, against 1.03 eV for predicting no change, but among the metal oxides alone it was hardly better than predicting no change. Barriers for electrons failed the same check (1.6 eV off, no better than no change), and oxynitrides, the interface's own dipole and the other properties are unchecked.", "properties": {"barrier for holes": {"bar": "missed, with an error in a change of 0.63 eV, where 0.5 was allowed and predicting no change gives 1.03", "least_change_taken_as_resolved": "0.65 eV"}}, "failed": {"barrier for electrons": "an error in a change of 1.63 eV, against a bar of 0.50 and 1.60 for predicting no change"}}, "known_limit": "Against 12 measured cases on GaN and SiC, ten of this method's conduction edges were within about 0.8 eV, as often high as low. MgO's was about 3 eV too low, and that of an oxide of Al and Ti 1.5 eV too high. So a change in the barrier for electrons between insulators was no better than predicting none.", "caveats": ["By our own rule, a cell is partly crystallised if its cations' strongest Bragg peak is over half a perfect crystal's. Glassy ones have 0.15 to 0.4 of it, and some lie between.", "The hybrid's gaps of these glasses can miss those of real films by about 2 eV either way. Silica's is 9.9 eV against a measured 8.9 (Afanas'ev and Stesmans, 2000), and MgO's barriers on GaN are 2.3 eV for holes and 0.1 for electrons, against a measured 1.2 and 2.8 (Supardan and colleagues, 2019)."], "quench_ps": 14.7, "partly_crystallised": false, "density_g_cm3": 4.819, "optical_permittivity_zz": 3.359, "gap_ev": {"r2scan": 2.32, "hse06": 3.4, "dielectric_dependent_pbe0": 4.61, "dielectric_dependent_pbe0_with_vibrations": 4.327}, "cations": {"Al": {"anions_around": 4.636, "median_bond_angstrom": 1.822}, "Sn": {"anions_around": 5.5, "median_bond_angstrom": 2.052}}, "largest_force_left_ev_angstrom": 0.04, "structure_from_learned_potential": {"lattice_angstrom": [[11.536, 0.0, 0.0], [0.0, 11.536, 0.0], [0.0, 0.0, 11.536]], "sites_fractional": [["O", 0.188, 0.4511, 0.8021], ["O", 0.7837, 0.976, 0.657], ["O", 0.9586, 0.5671, 0.8443], ["O", 0.3659, 0.9607, 0.7143], ["O", 0.1325, 0.221, 0.1652], ["O", 0.3275, 0.2181, 0.8203], ["O", 0.3222, 0.5836, 0.9596], ["Sn", 0.5034, 0.7749, 0.2226], ["O", 0.4386, 0.6162, 0.1858], ["O", 0.6495, 0.2933, 0.7797], ["O", 0.7074, 0.0184, 0.1154], ["O", 0.5376, 0.0248, 0.9852], ["O", 0.3445, 0.2046, 0.411], ["O", 0.0971, 0.1619, 0.8099], ["Al", 0.2859, 0.8118, 0.7326], ["O", 0.8546, 0.6026, 0.2609], ["Sn", 0.7164, 0.1289, 0.7261], ["Al", 0.3151, 0.9788, 0.5479], ["O", 0.2436, 0.7651, 0.3303], ["Sn", 0.1379, 0.5942, 0.8961], ["O", 0.7669, 0.4153, 0.9257], ["Sn", 0.5556, 0.506, 0.2802], ["Sn", 0.5074, 0.1742, 0.467], ["Al", 0.3535, 0.5144, 0.1017], ["Sn", 0.7389, 0.4876, 0.5369], ["O", 0.0495, 0.4667, 0.3121], ["Al", 0.5095, 0.9099, 0.7474], ["O", 0.8269, 0.3379, 0.5344], ["O", 0.2914, 0.8226, 0.5745], ["Al", 0.4491, 0.449, 0.5677], ["Al", 0.1316, 0.8795, 0.3383], ["Al", 0.8737, 0.2338, 0.1461], ["O", 0.0449, 0.9949, 0.0005], ["O", 0.5964, 0.475, 0.6321], ["Sn", 0.2023, 0.533, 0.6373], ["O", 0.2898, 0.3968, 0.572], ["Al", 0.2892, 0.3612, 0.8714], ["O", 0.8734, 0.2034, 0.7438], ["O", 0.766, 0.8325, 0.485], ["O", 0.9635, 0.2018, 0.0221], ["Sn", 0.1527, 0.6066, 0.3198], ["O", 0.234, 0.9804, 0.4134], ["Al", 0.7356, 0.8351, 0.7001], ["O", 0.7729, 0.0408, 0.3743], ["O", 0.466, 0.7549, 0.4098], ["Al", 0.0477, 0.0855, 0.1204], ["O", 0.9126, 0.0873, 0.1986], ["O", 0.1181, 0.2153, 0.3929], ["O", 0.9171, 0.1443, 0.516], ["Sn", 0.4391, 0.5978, 0.8168], ["Al", 0.9129, 0.6011, 0.6894], ["O", 0.3031, 0.3593, 0.0241], ["Al", 0.7984, 0.9873, 0.2323], ["Al", 0.6711, 0.3679, 0.0372], ["O", 0.4652, 0.0059, 0.498], ["O", 0.3743, 0.8626, 0.152], ["O", 0.0452, 0.5887, 0.6214], ["O", 0.0706, 0.3261, 0.616], ["Sn", 0.9498, 0.1063, 0.8786], ["O", 0.2717, 0.0358, 0.9595], ["O", 0.0654, 0.4783, 0.0089], ["Al", 0.6494, 0.1357, 0.0236], ["Sn", 0.8726, 0.9807, 0.5072], ["O", 0.2192, 0.6728, 0.7615], ["O", 0.5441, 0.2625, 0.009], ["O", 0.4707, 0.2865, 0.5944], ["O", 0.8281, 0.8355, 0.2441], ["Sn", 0.7629, 0.7024, 0.1427], ["Al", 0.9375, 0.2623, 0.6149], ["O", 0.2385, 0.6018, 0.4727], ["O", 0.6096, 0.2306, 0.3452], ["O", 0.7444, 0.0843, 0.9024], ["O", 0.708, 0.4588, 0.3712], ["O", 0.4249, 0.4095, 0.8154], ["Sn", 0.4855, 0.2498, 0.7625], ["O", 0.8046, 0.4927, 0.7014], ["O", 0.8478, 0.6243, 0.5227], ["Al", 0.3237, 0.7302, 0.4577], ["O", 0.2454, 0.1044, 0.6143], ["Sn", 0.3888, 0.0038, 0.0682], ["O", 0.8435, 0.6114, 0.0202], ["O", 0.4703, 0.4824, 0.4227], ["Sn", 0.2363, 0.0679, 0.7934], ["O", 0.9403, 0.9467, 0.8133], ["O", 0.4252, 0.7758, 0.799], ["O", 0.1742, 0.8996, 0.7946], ["Sn", 0.5865, 0.8741, 0.4582], ["O", 0.4495, 0.4053, 0.1739], ["Sn", 0.684, 0.91, 0.9803], ["O", 0.6388, 0.669, 0.2733], ["O", 0.8503, 0.2975, 0.2893], ["Al", 0.9041, 0.4767, 0.9773], ["O", 0.8379, 0.7301, 0.7522], ["Sn", 0.8836, 0.7312, 0.3841], ["O", 0.6142, 0.7791, 0.0759], ["O", 0.9085, 0.3975, 0.1226], ["O", 0.6829, 0.4638, 0.1557], ["O", 0.8267, 0.8193, 0.9968], ["O", 0.5985, 0.5601, 0.8597], ["O", 0.7347, 0.241, 0.0905], ["O", 0.3866, 0.5728, 0.6498], ["O", 0.5905, 0.8412, 0.627], ["Al", 0.6837, 0.452, 0.7886], ["Al", 0.8914, 0.7089, 0.9061], ["Sn", 0.7698, 0.2162, 0.4174], ["Al", 0.8165, 0.4496, 0.252], ["O", 0.0455, 0.7441, 0.935], ["Al", 0.0573, 0.8902, 0.8926], ["O", 0.5483, 0.0797, 0.7485], ["O", 0.6689, 0.1549, 0.5551], ["Sn", 0.2295, 0.1253, 0.3007], ["O", 0.3712, 0.1473, 0.1689], ["O", 0.6434, 0.8702, 0.8211], ["O", 0.1337, 0.9957, 0.2227], ["Sn", 0.2019, 0.2546, 0.5336], ["Al", 0.415, 0.2802, 0.0974], ["O", 0.2225, 0.5188, 0.1824], ["O", 0.9957, 0.8826, 0.4415], ["Sn", 0.0935, 0.3924, 0.1609], ["O", 0.5901, 0.9129, 0.2934], ["O", 0.0394, 0.7369, 0.3018]]}, "structure_after_r2scan": {"lattice_angstrom": [[11.571, 0.017, 0.118], [0.017, 11.413, 0.234], [0.118, 0.234, 11.582]], "sites_fractional": [["O", 0.1843, 0.447, 0.8045], ["O", 0.7864, 0.9749, 0.6597], ["O", 0.9575, 0.5662, 0.8444], ["O", 0.3673, 0.9586, 0.7062], ["O", 0.1238, 0.2196, 0.1651], ["O", 0.3335, 0.2055, 0.8298], ["O", 0.3231, 0.5864, 0.9579], ["Sn", 0.5121, 0.7827, 0.2278], ["O", 0.4387, 0.6276, 0.1902], ["O", 0.6499, 0.2925, 0.7785], ["O", 0.7057, 0.0174, 0.1136], ["O", 0.5378, 0.0326, 0.9863], ["O", 0.345, 0.2078, 0.4054], ["O", 0.108, 0.1672, 0.8187], ["Al", 0.2855, 0.81, 0.7289], ["O", 0.8576, 0.6011, 0.2598], ["Sn", 0.7189, 0.1281, 0.7266], ["Al", 0.3163, 0.9795, 0.5443], ["O", 0.2456, 0.767, 0.3311], ["Sn", 0.1382, 0.5924, 0.8954], ["O", 0.7682, 0.4132, 0.9285], ["Sn", 0.5546, 0.5061, 0.278], ["Sn", 0.5055, 0.1797, 0.4665], ["Al", 0.3561, 0.534, 0.1039], ["Sn", 0.7381, 0.4876, 0.5365], ["O", 0.0555, 0.465, 0.3149], ["Al", 0.5079, 0.9074, 0.7487], ["O", 0.8279, 0.3385, 0.5338], ["O", 0.2916, 0.8215, 0.5716], ["Al", 0.447, 0.4501, 0.5646], ["Al", 0.133, 0.8798, 0.3411], ["Al", 0.87, 0.2324, 0.1485], ["O", 0.0531, 0.9952, 0.0035], ["O", 0.5915, 0.4786, 0.6244], ["Sn", 0.1997, 0.5302, 0.6382], ["O", 0.2896, 0.3949, 0.5761], ["Al", 0.2816, 0.3488, 0.8717], ["O", 0.8764, 0.2034, 0.7416], ["O", 0.7689, 0.8298, 0.4899], ["O", 0.9582, 0.2011, 0.0225], ["Sn", 0.1571, 0.6065, 0.3204], ["O", 0.2344, 0.9826, 0.4126], ["Al", 0.7324, 0.8333, 0.7014], ["O", 0.7698, 0.0412, 0.3833], ["O", 0.4695, 0.7615, 0.4112], ["Al", 0.0394, 0.0805, 0.1245], ["O", 0.9027, 0.0823, 0.2019], ["O", 0.1205, 0.2222, 0.3885], ["O", 0.9186, 0.1428, 0.5162], ["Sn", 0.4367, 0.5904, 0.811], ["Al", 0.9118, 0.5999, 0.69], ["O", 0.2916, 0.3503, 0.0219], ["Al", 0.7787, 0.9838, 0.2411], ["Al", 0.6678, 0.371, 0.0412], ["O", 0.4671, 0.0076, 0.4923], ["O", 0.384, 0.8836, 0.1778], ["O", 0.0446, 0.5907, 0.6213], ["O", 0.0718, 0.3258, 0.6101], ["Sn", 0.9551, 0.1124, 0.8797], ["O", 0.2865, 0.9863, 0.9418], ["O", 0.0638, 0.4803, 0.0115], ["Al", 0.6483, 0.1391, 0.0258], ["Sn", 0.8758, 0.9777, 0.5086], ["O", 0.2177, 0.6699, 0.758], ["O", 0.5445, 0.2694, 0.0101], ["O", 0.4688, 0.2857, 0.595], ["O", 0.829, 0.8344, 0.2446], ["Sn", 0.767, 0.7048, 0.1423], ["Al", 0.9395, 0.2616, 0.6094], ["O", 0.2397, 0.5993, 0.4723], ["O", 0.611, 0.2332, 0.344], ["O", 0.7431, 0.0863, 0.9026], ["O", 0.7057, 0.4562, 0.373], ["O", 0.4164, 0.4039, 0.8122], ["Sn", 0.487, 0.2477, 0.7626], ["O", 0.8013, 0.4926, 0.701], ["O", 0.8511, 0.6204, 0.5205], ["Al", 0.3254, 0.7303, 0.4573], ["O", 0.2449, 0.105, 0.6112], ["Sn", 0.3869, 0.0087, 0.0648], ["O", 0.8393, 0.6102, 0.0188], ["O", 0.4619, 0.4759, 0.4159], ["Sn", 0.2392, 0.0629, 0.7896], ["O", 0.9447, 0.9541, 0.8189], ["O", 0.4238, 0.7699, 0.7948], ["O", 0.1693, 0.8977, 0.7846], ["Sn", 0.5913, 0.8776, 0.4613], ["O", 0.4475, 0.4153, 0.1628], ["Sn", 0.687, 0.9158, 0.9769], ["O", 0.6408, 0.6674, 0.2745], ["O", 0.85, 0.2958, 0.2906], ["Al", 0.9034, 0.476, 0.9789], ["O", 0.8379, 0.7305, 0.7519], ["Sn", 0.8856, 0.7301, 0.3822], ["O", 0.6169, 0.7837, 0.0785], ["O", 0.9076, 0.3973, 0.1242], ["O", 0.6819, 0.465, 0.1572], ["O", 0.8286, 0.8207, 0.9946], ["O", 0.5928, 0.5491, 0.8611], ["O", 0.7311, 0.2415, 0.0957], ["O", 0.3846, 0.5734, 0.6451], ["O", 0.5913, 0.8411, 0.6297], ["Al", 0.6871, 0.4479, 0.7951], ["Al", 0.8921, 0.7098, 0.9041], ["Sn", 0.7683, 0.2175, 0.4215], ["Al", 0.8138, 0.449, 0.2522], ["O", 0.0452, 0.7421, 0.9344], ["Al", 0.061, 0.8921, 0.8959], ["O", 0.5497, 0.0768, 0.7492], ["O", 0.6661, 0.1592, 0.5587], ["Sn", 0.2275, 0.1273, 0.2973], ["O", 0.3642, 0.1513, 0.1621], ["O", 0.6409, 0.8671, 0.8238], ["O", 0.131, 0.9966, 0.2258], ["Sn", 0.204, 0.2572, 0.5265], ["Al", 0.4112, 0.2887, 0.0922], ["O", 0.2217, 0.5274, 0.178], ["O", 0.9978, 0.8808, 0.4416], ["Sn", 0.0938, 0.3942, 0.1638], ["O", 0.612, 0.9147, 0.2958], ["O", 0.0424, 0.7363, 0.3036]]}, "run_times": ["r²SCAN and HSE06 on the channel's crystal in our DFT code (4 atoms): 11 s on 16 vCPUs (Intel Xeon).", "melt, quench and vibrations of the glass with PET-MAD, 6 runs (121 atoms): 2,527 to 3,013 s each on 4 vCPUs (AMD EPYC).", "r²SCAN relaxation of the glass in our DFT code, 6 runs (121 atoms): 102 to 208 s each on 16 vCPUs (AMD EPYC, Intel Xeon).", "levels of the glass in our DFT code, once with HSE06 and twice with dielectric-dependent PBE0, 6 runs (121 atoms): 276 to 430 s each on 16 vCPUs (AMD EPYC, Intel Xeon).", "melt and quench of the insulator on the channel with PET-MAD, 10 runs (298 atoms): 1,050 to 1,545 s each on 16 vCPUs (AMD EPYC).", "r²SCAN relaxation of the stack in our DFT code, 10 runs (388 atoms): 325 to 689 s each on 16 vCPUs (AMD EPYC, Intel Xeon)."]}